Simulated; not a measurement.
{"formula": "Hf3CoRu2", "space_group": "P4/mmm", "property": "relaxed structure and formation energy", "method": {"name": "r²SCAN", "program": "our DFT code", "known_error": "On magnetic metals in our tests, it missed measured formation enthalpies by 0.08 eV per atom and volumes by 2% on average. Its competing phases and elements may have used any of our builds. Put on one zero, their energies agreed within 0.13 meV per atom in nine of ten, but about one magnetic run in fifty ended in another state."}, "notes": ["A learned potential took the relaxation's first steps, and DFT finished it. No distortion of lower symmetry was looked for, except any that an order of spins or orbitals brings, so the crystal may be unstable against one.", "The values with spin–orbit coupling rest on a further run, with no atom moved and the spins started along c. All the others leave it out. In our tests on six compounds, our DFT code and VASP differed by 0.01 eV per atom on average in the coupling's effect on the formation energy.", "The hull is built from a list of measured and predicted phases of these elements, in the same method. Most of those were relaxed by a learned potential and then loosely by DFT, which in a few left the potential's cell as it was.", "In our tests the cohesive energies of 22 transition metals missed by 0.4 eV per atom on average, and a compound carries its elements' errors in proportion.", "The states at the Fermi level are averaged over about 0.1 eV.", "A label such as Hf1 counts that element's sites, in the structure's order.", "The formation energy is relative to hcp Hf, ferromagnetic fcc Co (lower in r²SCAN than its usual form) and hcp Ru.", "Our list of phases has no other structure of this formula, so none was compared.", "r²SCAN puts the magnetic metals Cr, Fe and Co too low in energy beside many of their compounds, so one that has been made can seem unstable, most of all where that element is among its competing phases. In our tests, the formation energies of CoSb, Co₂P, Zr₂Co, HfCo₂, FeGe, FeSi and Cr₃Si lay about 0.1 to 0.2 eV per atom above measured ones, but those of Pt's alloys with Cr or Fe (CrPt₃, FePt, FePt₃ and Fe₃Pt) lay about as far below.", "r²SCAN can give a metal moments that are too large, or that the real one lacks, and can choose the wrong order."], "structure": {"cell": {"a": 3.207, "c": 9.673}, "sites": [["Hf", "1a", 0, 0, 0], ["Hf", "2g", 0, 0, 0.3368], ["Co", "1d", 0.5, 0.5, 0.5], ["Ru", "2h", 0.5, 0.5, 0.1679]], "relaxed_in": "r²SCAN", "before_relaxation": {"source": "a calculated one from the Alexandria database", "space_group": "P4/mmm", "cell": {"a": 3.223, "c": 9.581}, "sites": [["Hf", "1a", 0, 0, 0], ["Hf", "2g", 0, 0, 0.3395], ["Co", "1d", 0.5, 0.5, 0.5], ["Ru", "2h", 0.5, 0.5, 0.1704]]}}, "values": {"formation_energy_eV_per_atom": -0.696, "energy_above_hull_meV_per_atom": 17, "cohesive_energy_eV_per_atom": 6.76, "band_gap_eV": 0.0, "states_at_fermi_level_per_eV_per_atom": 0.38, "unenhanced_sommerfeld_coefficient_mJ_per_K2_per_mol_of_atoms": 0.9, "density_g_per_cm3": 13.3, "volume_Å3_per_atom": 16.58, "magnetic_order": "ferromagnetic", "kind_of_order_is_decided_in_this_method": true, "net_moment_μB_per_formula_unit": 1.14, "formation_energy_with_spin_orbit_eV_per_atom": -0.707, "band_gap_with_spin_orbit_eV": 0.0, "states_at_fermi_level_with_spin_orbit_per_eV_per_atom": 0.38, "dimensions_of_bonding": 3, "is_polar": false, "nearest_neighbours_Å": {"Hf–Co": 2.76, "Hf–Ru": 2.79}, "neighbours": {"Hf1": "8 Ru at 2.79 Å and 6 Hf (4 at 3.21 and 2 at 3.26 Å)", "Hf2": "4 Co at 2.76 Å, 4 Ru at 2.79 Å and 6 Hf (1 at 3.16, 4 at 3.21 and 1 at 3.26 Å)", "Co": "8 Hf at 2.76 Å, 4 Co at 3.21 Å and 2 Ru at 3.21 Å", "Ru": "8 Hf at 2.79 Å, 5 Ru (4 at 3.21 and 1 at 3.25 Å) and 1 Co at 3.21 Å"}, "lowest_mixture_of_other_formulas": [{"formula": "HfRu", "space_group": "Pm-3m", "share_of_atoms": 0.667, "formation_energy_eV_per_atom": -0.864, "structure_is_from": "the Materials Project"}, {"formula": "HfCo", "space_group": "Pm-3m", "share_of_atoms": 0.333, "formation_energy_eV_per_atom": -0.412, "structure_is_from": "the Materials Project"}], "energy_above_that_mixture_meV_per_atom": 17}, "run_times": {"relaxation_and_ground_state": ["The learned potential PET-OMat, first guess at the structure, which DFT may not use (6 atoms): 10 s on 4 vCPUs (AMD EPYC).", "Our DFT code, r²SCAN single point, 12 runs: from 9 s (6 atoms, 100 k-points, spin-polarised) to 41 s (12 atoms, 242 k-points, spin-polarised, light settings) on 4 vCPUs, summing to 4.5 min.", "Our DFT code, r²SCAN single point, 6 runs (spin-polarised): from 18 s (12 atoms, 256 k-points, light settings) to 64 s (24 atoms, 242 k-points) on 16 vCPUs (AMD EPYC), summing to 3.4 min.", "Our DFT code, r²SCAN relaxation, 5 runs (spin-polarised): from 14 s (6 atoms, 384 k-points, 5 steps) to 1.9 min (24 atoms, 242 k-points, 4 steps) on 16 vCPUs (AMD EPYC), summing to 3.5 min.", "Our DFT code, r²SCAN single point with band energies (6 atoms, 968 k-points, bands at 211 k-points, spin-polarised): 13 s on 16 vCPUs (AMD EPYC).", "Our DFT code, r²SCAN single point with density of states (6 atoms, 243 k-points, 1,944-point k-mesh for the density of states, spin-polarised): 23 s on 4 vCPUs (Intel Xeon).", "Our DFT code, r²SCAN+SOC single point with density of states (6 atoms, 243 k-points, 1,944-point k-mesh for the density of states): 27 s on 16 vCPUs (AMD EPYC).", "Together these used 2.3 vCPU-hours."]}}